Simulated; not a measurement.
{"formula": "Tl3Ce2PrS6", "space_group": "C2/m", "property": "band gap", "method": {"name": "HSE06, without phonons or spin–orbit coupling", "program": "our DFT code", "known_error": "We have no test on such magnets, and in our tests on 44 magnetic insulators of 3d metals HSE06 missed the measured gap by 0.7 eV on average."}, "notes": ["The least direct gap is taken within one spin.", "Spin–orbit coupling, which is left out, may narrow this gap.", "In our tests on 202 insulators with thallium, it took 0.15 eV off the gap in the median, and up to 1.0.", "Real 4f levels can lie within the gap, and absorb light below it.", "HSE06 with spin–orbit coupling isn't set up here for magnets.", "Coordinates of k are in the reciprocal axes of the conventional cell.", "The remaining notes are on the crystal's structure and ground state.", "Pr is calculated as trivalent, with its 4f electrons held in the core, so their moment and levels are left out. Its PAW file is pslibrary's, regenerated with an added f projector that was set by agreement with VASP.", "r²SCAN leaves the 4f electron of trivalent Ce at the Fermi level, which can make an insulator a metal. A partly filled 4f shell has several states in r²SCAN, and a calculation can end in one that is up to 0.1 eV per atom above the lowest.", "r²SCAN+rVV10 can choose the wrong magnetic order, or give one to a crystal that really has none."], "caution": "The crystal's structure or ground state is in some doubt; see the notes after the results.", "structure": {"cell": {"a": 7.26, "b": 12.575, "c": 7.779, "beta": 108.13}, "sites": [["Tl", "2a", 0, 0, 0], ["Tl", "4g", 0, 0.3335, 0], ["Ce", "4h", 0, 0.1667, 0.5], ["Pr", "2d", 0, 0.5, 0.5], ["S", "4i", 0.2346, 0, 0.7072], ["S", "8j", 0.2363, 0.3328, 0.7074]], "relaxed_in": "r²SCAN+rVV10", "starting_structure": "a calculated one from the Alexandria database"}, "values": {"band_gap_eV": 2.41, "gap_type": "between opposite spins", "valence_top_at": "zone-boundary point k = (0, 0, 0.5)", "conduction_bottom_at": "zone-boundary point k = (0.5, 0.5, −0.5)", "least_direct_gap_eV": 2.74, "least_direct_gap_at": "zone-boundary point k = (0, 0, 0.5)", "band_gap_with_spin_orbit_eV": null}, "ground_state": {"method": "r²SCAN+rVV10", "program": "our DFT code", "energy_above_hull_meV_per_atom": 0, "band_gap_eV": 0.81, "magnetic_order_without_the_4f_moments_of_Pr": "ferromagnetic", "kind_of_order_is_decided_in_this_method": false}, "notes_on_the_results": {"notes": ["The valence top is in the minority spin, and the conduction bottom in the other.", "The remaining notes are on the crystal's structure and ground state.", "The magnetic order is undecided, since the lowest states are too close to rank with confidence.", "The gap depends on the order: in r²SCAN+rVV10 and on the same k-points, another state, with opposed spins and no net moment, has a gap that is 0.13 eV wider."]}, "run_times": {"this_property": ["Our DFT code, HSE06 single point with band energies (12 atoms, 3×3×3 k-mesh, bands at 8 k-points, spin-polarised): 6.7 min on 16 vCPUs (Intel Xeon)."]}}